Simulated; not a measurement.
{"formula": "ZnAl2GeN4", "space_group": "I-42m", "property": "surface energy and band edges", "of": {"face": "(1 0 1)", "terminations": ["half a plane of Zn, with N at 0.54 Å beneath it as cut", "half a plane of Zn, with N at 0.54 Å beneath it as cut"]}, "method": {"name": "r²SCAN on a slab, with HSE06 for the band edges that are marked so", "program": "dft", "known_error": "In our tests on ten faces, ionisation energies were on average 0.4 eV off in HSE06 and 0.8 in r²SCAN, and up to 1.1 and 1.7 too low (MgO), and seven faces' affinities 0.3 and 0.4 eV off on average, and up to 0.9 and 1.2; the surface energy is untested."}, "notes": ["The band edges are the crystal's own, and leave out the face's states in the gap, which either side may hold.", "The cut leaves half of one plane on each side, and a face that ends in a whole plane can have very different values.", "The cut breaks 9.1 Al–N (1.89 Å) and 9.1 Zn–N (2.03 Å) bonds per nm², for the two new faces together.", "The slab's two sides end in the same planes, but their atoms may lie differently, so its energy and stress are their means, and any pair of numbers has one for each.", "The slab is bare and stoichiometric. A learned potential (PET-OMat) chose its cut and starting positions, from which r²SCAN relaxed it, with its middle held. A reconstruction may have been missed.", "The remaining notes are on the crystal's structure and ground state.", "The gap in r²SCAN is typically 20 to 30% too narrow, by our tests."], "values": {"mean_surface_energy_J_per_m2": 2.87, "ionisation_energy_eV": [6.09, 6.18], "electron_affinity_eV": [2.72, 2.81], "ionisation_energy_hse06_eV": [6.56, 6.65], "electron_affinity_hse06_eV": [2.33, 2.42], "filled_surface_states_above_valence_top_eV": 1.28, "empty_surface_states_below_conduction_bottom_eV": 0.84, "mean_tensile_surface_stress_averaged_over_directions_N_per_m": -0.9, "outer_atoms_move_out_from_slab_middle_A": [{"Zn": -0.29}, {"Zn": -0.32}]}, "structure": {"cell": {"a": 4.462, "c": 8.725}, "sites": [["Zn", "2a", 0, 0, 0], ["Al", "4d", 0, 0.5, 0.25], ["Ge", "2b", 0, 0, 0.5], ["N", "8i", 0.2334, 0.2334, 0.3693]], "relaxed_in": "r²SCAN", "starting_structure": "a calculated one from the Alexandria database", "slab": {"atoms": 80, "thickness_A": 19.9, "surface_cell": {"a": 5.38, "b": 8.29, "gamma": 101.7}}}, "ground_state": {"method": "r²SCAN", "program": "dft", "energy_above_hull_meV_per_atom": 9, "magnetic_order": "none"}, "notes_on_the_results": {"notes": ["Another cut of this face gives 2.93 J/m²."]}, "run_times": {"this_property": ["The learned potential PET-OMat, first guess at the structure, which DFT may not use (8 atoms): 9 s on 4 vCPUs (AMD EPYC).", "The learned potential PET-OMat, screening and relaxations of candidate slabs, 4 runs (at most 128 atoms): from 84 s (1 face) to 8.4 min (13 faces) on 16 vCPUs (AMD EPYC), summing to 13 min.", "r²SCAN single point, 18 runs: from 15 s (48 atoms, 16 k-points, cell with vacuum) to 4.4 min (80 atoms, 77 k-points, cell with vacuum) on 16 vCPUs (AMD EPYC), summing to 22 min.", "r²SCAN single point, 14 runs: from 3 s (8 atoms, 128 k-points) to 1.9 min (8 atoms, 2,431 k-points) on 4 vCPUs, summing to 8.9 min.", "r²SCAN relaxation in a fixed cell (32 atoms, 9 k-points, cell with vacuum, 5 steps): 27 s on 4 vCPUs (Intel Xeon 6975P-C).", "r²SCAN relaxation in a fixed cell, 5 runs (cell with vacuum): from 17 s (48 atoms, 6 k-points, 5 steps) to 49 s (80 atoms, 15 k-points, 4 steps) on 16 vCPUs (AMD EPYC), summing to 2.5 min.", "r²SCAN single point with band energies, 3 runs (cell with vacuum): from 34 s (48 atoms, 16 k-points, bands at 24 k-points) to 1.8 min (80 atoms, 12 k-points, bands at 29 k-points) on 16 vCPUs (AMD EPYC), summing to 4.1 min.", "r²SCAN single point with band energies (8 atoms, 75 k-points, bands at 1 k-point): 6 s on 4 vCPUs (AMD EPYC).", "HSE06 single point (8 atoms, 75 k-points): 14 s on 16 vCPUs (Intel Xeon).", "HSE06 single point, 3 runs (cell with vacuum): from 2.6 min (32 atoms, 9 k-points) to 15 min (48 atoms, 8 k-points) on 16 vCPUs (AMD EPYC), summing to 28 min.", "Together these used 19 vCPU-hours.", "These runs were for 7 cuts of its faces together."]}}